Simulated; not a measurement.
{"formula": "LaAl3(BO3)4", "space_group": "R32", "property": "Seebeck coefficient against doping and temperature", "of": {"carriers": "electrons"}, "method": {"name": "Boltzmann equation at a constant relaxation time, on r²SCAN's bands with spin–orbit coupling", "program": "The DFT code and BoltzTraP2 26.3.1", "known_error": "In our only tests with gaps over 1 eV in r²SCAN, on three oxides and TiCoSb, whose gaps reach 2.2 eV, it fell short of all 14 measured coefficients, typically by a third."}, "notes": ["BoltzTraP2 interpolated the bands from 42 k-points that symmetry leaves distinct, and misses further points near the edges by about 1 meV.", "Each mass is that of one parabolic band with as many electrons and the same conductivity or Seebeck coefficient.", "The values without an axis are for grains of all orientations side by side.", "While one sign of carrier conducts, the coefficient depends on how the relaxation time changes with energy, and not on its length. The second set of values has scattering in proportion to the density of states, which in doped crystals missed measurements by more, nearly always falling short, and sometimes had the wrong sign.", "Doping only moves the Fermi level in the static crystal's bands, which is crude at 10²¹ per cm³. Phonon drag and polarons are left out, and whether the crystal can be so doped or so heated isn't calculated.", "The remaining notes are on the crystal's structure and ground state.", "The gap in r²SCAN is typically 20 to 30% too narrow, by our tests."], "caution": "Some of these results are doubtful; see the notes after them.", "values": {"net_doping_per_cm3": [1e+18, 1e+19, 1e+20, 1e+21], "seebeck_coefficient_microvolt_per_K": {"300 K": [-722, -523, -326, -135], "600 K": [-785, -586, -388, -188], "900 K": [-823, -625, -426, -227]}, "seebeck_coefficient_with_scattering_by_density_of_states_microvolt_per_K": {"300 K": [-654, -456, -259, -69], "600 K": [-742, -544, -346, -146], "900 K": [-790, -592, -394, -194]}, "seebeck_coefficient_by_axis_microvolt_per_K": {"a": {"300 K": [-720, -522, -324, -132], "600 K": [-782, -584, -386, -185], "900 K": [-821, -623, -424, -225]}, "c": {"300 K": [-730, -531, -335, -148], "600 K": [-794, -596, -397, -198], "900 K": [-830, -632, -434, -235]}}, "conductivity_over_relaxation_time_1e18_per_ohm_m_s": {"300 K": [0.0019, 0.019, 0.19, 1.4], "600 K": [0.00072, 0.0072, 0.071, 0.61], "900 K": [0.00038, 0.0038, 0.038, 0.34]}, "conductivity_over_relaxation_time_by_axis_1e18_per_ohm_m_s": {"a": {"300 K": [0.0024, 0.023, 0.23, 1.7], "600 K": [0.00086, 0.0086, 0.085, 0.73], "900 K": [0.00046, 0.0046, 0.045, 0.41]}, "c": {"300 K": [0.0011, 0.011, 0.1, 0.8], "600 K": [0.00043, 0.0043, 0.042, 0.37], "900 K": [0.00024, 0.0024, 0.023, 0.22]}}, "fermi_level_above_the_conduction_band_bottom_eV": {"300 K": [-0.17, -0.11, -0.05, 0.02], "600 K": [-0.41, -0.29, -0.17, -0.04], "900 K": [-0.66, -0.48, -0.3, -0.12]}, "conductivity_mass_in_electron_masses": {"300 K": [15, 15, 15, 20], "600 K": [39, 39, 40, 46], "900 K": [74, 74, 74, 82]}, "seebeck_mass_in_electron_masses": {"300 K": [5.9, 5.9, 5.8, 5.2], "600 K": [4.8, 4.8, 4.7, 4.3], "900 K": [4.3, 4.3, 4.3, 4.0]}, "highest_power_factor_over_relaxation_time_1e10_W_per_m_K2_s": {"300 K": 3.0, "600 K": 2.2, "900 K": 1.8}, "doping_at_that_power_factor_per_cm3": {"300 K": 5e+20, "600 K": 9e+20, "900 K": 1e+21}, "seebeck_coefficient_at_that_power_factor_microvolt_per_K": {"300 K": -191, "600 K": -201, "900 K": -227}, "gap_of_these_bands_eV": 5.38}, "structure": {"cell": {"a": 9.366, "c": 7.357}, "sites": [["La", "3a", 0, 0, 0], ["Al", "9d", 0.5567, 0, 0], ["B", "3b", 0, 0, 0.5], ["B", "9e", 0.4402, 0, 0.5], ["O", "9e", 0.589, 0, 0.5], ["O", "9e", 0.8514, 0, 0.5], ["O", "18f", 0.0345, 0.2225, 0.195]], "relaxed_in": "r²SCAN", "starting_structure": "a calculated one from the Alexandria database"}, "ground_state": {"method": "r²SCAN", "program": "dft", "energy_above_hull_meV_per_atom": 0, "magnetic_order": "none"}, "notes_on_the_results": {"notes": ["The electrons are so heavy that they may hop rather than move in bands, which the calculation assumes.", "The bands have a gap of 5.38 eV, against a gap of 5.41 eV without spin–orbit coupling. r²SCAN puts empty f bands too low and filled ones too high, so these results would be unreliable if the narrow f bands of La lay near a band edge, which this calculation doesn't tell.", "Within 0.3 eV of their bottom, the conduction bands have minima at a point near k = (0, 0.01, 0.57) (2 valleys, in one spin–orbit branch), at a point near k = (0, 0, 0.63) (2 valleys, in one spin–orbit branch, 0.04 eV higher), at the zone-boundary point k = (0.5, 0, 0.5) (one valley, 0.19 eV higher), at Γ (one valley, 0.22 eV higher) and further off at other points. Here k is in the reciprocal axes of the conventional cell. Valleys with a barrier of under 15 meV between them count as one. Where the coupling parts the spins, a valley that is named for a point may lie beside it.", "The highest power factor is sought among the dopings of 10¹⁷ to 10²¹ per cm³ that give the coefficient the carriers' own sign, and leave the Fermi level within 0.5 eV of the gap. At 900 K it is still rising at one of those limits."]}, "run_times": {"this_property": ["r²SCAN+SOC single point with band energies, 2 runs (20 atoms, 4×4×4 k-mesh): 16 s (bands at 34 k-points) and 16 s (bands at 40 k-points) on 16 vCPUs (AMD EPYC).", "BoltzTraP2, band interpolation and Boltzmann transport (20 atoms, 30 bands, 42 irreducible k-points): 10 s on 4 vCPUs (Intel Xeon).", "BoltzTraP2, band interpolation and search for valleys (20 atoms, 30 bands, 42 irreducible k-points): 2 s on 4 vCPUs (Intel Xeon).", "Together these used 9.3 vCPU-minutes."]}}